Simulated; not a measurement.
{"formula": "EuAg4In8", "space_group": "I4/mmm", "property": "phonon-limited electrical resistivity", "method": {"name": "Harmonic phonons and their coupling to each spin's electrons by linear response in PBEsol, without spin–orbit coupling, and then the Boltzmann equation with the spins held in the ground state's order, whose result our own script scales to the converged plasma energies", "program": "dft", "known_error": "It leaves out magnons and disorder of the spins, and in our tests it gave 0.24 to 0.79 times the measured resistivities of seven magnets that are ordered at 300 K, and Fe's current a polarisation of 21%, against 77% measured in a film (arXiv:2412.20531), but no crystal in those tests has f electrons among its bands."}, "notes": ["The mesh of phonons stands for a supercell 12 Å wide.", "Magnons and disorder of the spins are left out. They add to the resistivity and mix the two spins' currents, the more so the nearer the ordering temperature is, which isn't calculated here. PBEsol treats the f electrons of Eu as ordinary band electrons, which is wrong where they are nearly localised.", "A magnet's phonons are interpolated plainly, with no correction from the mesh for the Fermi surface, which can put λ a fifth or more off.", "These numbers are for spins that are held in order, which can itself make directions differ. If the real crystal orders only below 300 K, or not at all, then at 300 K its current isn't polarised, and any disordered moments may scatter more than the phonons do.", "It's in PBEsol since we don't run r²SCAN's linear response on magnets.", "The remaining notes are on the crystal's structure and ground state.", "r²SCAN puts Eu's filled 4f levels too high, which narrows the gap of a compound of divalent Eu or closes it, and its volume can be 5% too small.", "r²SCAN can choose the wrong magnetic order in a metal."], "caution": "Some of these results are doubtful; see the notes after them.", "structure": {"cell": {"a": 10.027, "c": 5.876}, "sites": [["Eu", "2a", 0, 0, 0], ["Ag", "8f", 0.25, 0.25, 0.25], ["In", "8i", 0.3459, 0, 0], ["In", "8j", 0.2846, 0.5, 0]], "relaxed_in": "r²SCAN", "starting_structure": "a measured one from the Crystallography Open Database"}, "values": {"resistivity_300K_microohm_cm": 26, "current_weighted_mean_free_path_300K_nm": 7.7, "size_of_the_currents_spin_polarisation_percent": 0, "carriers_by_spin": {"each": {"plasma_energy_eV": 3.1, "states_at_fermi_level_per_eV_per_atom": 0.18, "electron_phonon_coupling_lambda": 0.4, "transport_electron_phonon_coupling": 0.41}}}, "measured": ["The measured Néel temperature is about 5.4 K, by magnetic susceptibility, on ground single crystals (Subbarao et al., Journal of Solid State Chemistry, 2015)."], "ground_state": {"method": "r²SCAN", "program": "dft", "energy_above_hull_meV_per_atom": 27, "magnetic_order": "antiferromagnetic"}, "notes_on_the_results": {"notes": ["The values aren't for the structure given, but for the one to which it relaxes again in PBEsol, where its volume is 2.9% smaller. The moments within its atoms' spheres are 2% below the ground state's.", "The two spins conduct alike along every direction, so the current isn't polarised.", "Any mean free path isn't scaled to the converged plasma energies, and its convergence wasn't checked. With an eighth of the points on the mesh for the Fermi surface, the resistivity differs by 11%. For any spin that carries much of the current, the full mesh's density of states is within 3% of the converged one. The phonons' own mesh wasn't refined. At q = (0, 0, 0.5), q = (0.5, 0, 0), q = (0.5, 0, 0.5) and q = (0.5, 0.5, 0) in the reciprocal axes of the cell that is given, where a distortion would double the magnetic cell, the phonons are merely interpolated, so an instability there could be missed.", "The remaining notes are on the crystal's structure and ground state.", "Its volume ends 7% larger than in the measured structure from which it began, which is beyond the usual error."]}, "run_times": {"this_property": ["PBEsol single point (26 atoms, 16 k-points, spin-polarised): 39 s on 4 vCPUs (Intel Xeon).", "PBEsol single point (26 atoms, 160 k-points, spin-polarised): 40 s on 16 vCPUs (AMD EPYC).", "PBEsol relaxation (26 atoms, 72 k-points, spin-polarised, 5 steps): 30 s on 16 vCPUs (AMD EPYC).", "PBEsol DFPT electron–phonon coupling with its ground state and Boltzmann resistivity (26 atoms, 54 k-points, 2-point q-mesh, 1,024-point fine k- and q-mesh, spin-polarised): 2.9 h on 60 vCPUs (AMD EPYC).", "Together these used 176 vCPU-hours."]}}